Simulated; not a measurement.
{"material": "amorphous SiO₂/largely crystalline HfO₂ with an oxide layer of 75% Ti and 25% V", "family": "dipole layers between amorphous silica and largely crystalline hafnia", "design": {"dopant": "V", "codopant": "Ti", "share": 75}, "added_cations_1e14_per_cm2": {"Ti": 5.44, "V": 1.81}, "method": "Learned potentials made this structure. NEP89 quenched the two films, and PET-MAD relaxed them, and then, with every mass set to 25 u, melted the middle of the stack at 5000 K, held it at 3200 K for 4.5 ps, cooled it to 1400 K in 9 ps and then to 100 K, and relaxed it. r²SCAN at 500 eV (PAW, Γ point, dipole correction) then relaxed it for up to 12 steps, towards 0.12 eV/Å. Atoms tagged 0 stayed where the potentials put them, and those tagged 2 moved as one body. The undoped stacks' and crystalline oxides' values were calculated beforehand in the DFT code, with the same PAW files. A threshold shift is the vacuum step of a blank, which is the same stack with a layer of HfO₂, less this stack's.", "check_against_measurements": "This method missed its check: for six elements, differences between mean shifts were 0.32 V off, where 0.25 was allowed and predicting no change gives 0.44. That supports a large change's direction, and not its size. The other quantities are unchecked. Measured with Ti alone, in other stacks: about +0.25 V for 1 nm of its oxide (Maeng et al., Applied Physics Letters 96, 082905, 2010). No measured shift was compared for V.", "limits": "There is no silicon channel, gate metal or fixed charge, and the layer was put at the interface by hand. The potentials have no explicit long-range electrostatics. PET-MAD's energies favour large dipoles more than r²SCAN's do, so it probably exaggerates differences between layers. The slab's free faces can set its gap. The melt's height is fixed by an assumed volume for each oxide, which the added thickness mostly repeats.", "note": "This is one small glass. Its step scatters from glass to glass by 0.6 to 1.2 V, depending on the layer, so only the mean of many is a prediction. A state's shares are as the DFT code divides it among the atoms, and another division would give other shares.", "zero_of_the_shifts": "The blank only adds HfO₂ to HfO₂, which should shift nothing, yet its vacuum step lies 0.26 ± 0.05 V from that of the stack with no layer, for an unknown cause. So the zero of these shifts is unsure by about that much, and those from the blank were mostly more negative than the measured ones. This layer's mean shift is negative from the blank and positive from the stack with no layer, so the calculation doesn't show which way it moves a threshold.", "threshold_shift_of_all_cells_V": {"mean": -0.18, "standard_error": 0.066, "cells": 126, "mean_from_the_stack_with_no_layer": 0.095}, "r2SCAN": {"vacuum_step_hafnia_less_silica_eV": -0.11, "slab_gap_eV": 2.536, "highest_filled_state_shares": {"O": 0.95, "Si": 0.0, "Hf": 0.05, "V": 0.0, "Ti": 0.0}, "lowest_empty_state_shares": {"O": 0.27, "Si": 0.0, "Hf": 0.03, "V": 0.66, "Ti": 0.03}, "threshold_shift_V": -1.508, "largest_force_left_eV_per_angstrom": 0.734, "dopants": {"Ti": {"effective_coordination_number": 4.22, "oxygen_bond_angstrom": 1.854, "share_of_its_oxygens_on_Si": 0.3, "share_of_its_oxygens_on_Hf": 0.43}, "V": {"effective_coordination_number": 3.94, "oxygen_bond_angstrom": 1.71, "share_of_its_oxygens_on_Si": 0.12, "share_of_its_oxygens_on_Hf": 0.5}}, "Si_O_Si_bridges": 42, "oxygens_on_one_Si": 12, "O_O_bonds": 0}, "structure_from_the_learned_potentials": {"cell_angstrom": [10.5, 10.5, 29.0], "elements": "O O O O Si O Si O O O O O Si O O Si Si Si O Si Si O O O Si O Si O O Si O O O Si O O O O O Si Si O O Si O O O O O Si Si O O O O O O Si Si O Si O O O Si Si O O Si O O Si O O Hf Hf O O O O O O O O O Hf Hf O Hf O Hf Hf Hf Hf O O Hf O Hf O O O O O O O O Hf Hf O Hf Hf Hf O O O Hf O O O O O O Hf O Hf O O O O O O Hf Hf O O O Hf O O O O Hf Hf V O O Ti V Ti O Ti O O O Ti O O O O Ti O O O O O O O Ti", "tags": "1011000011011110101110010000111011011111000100010111010000001110010100101121121211222112121112222122121112122222112222212112111112122121111222121111111111111111111111111", "positions_angstrom": [[4.308, 7.686, 10.509], [8.443, 6.073, 7.764], [2.178, 6.656, 15.367], [2.281, 4.491, 12.74], [9.724, 2.888, 8.245], [2.887, 0.908, 7.95], [4.263, 3.494, 6.917], [10.034, 6.24, 5.754], [0.566, 9.476, 10.07], [3.249, 9.837, 11.165], [4.219, 4.968, 6.25], [4.609, 5.547, 13.449], [3.592, 1.75, 9.177], [8.129, 5.572, 10.306], [2.709, 1.785, 10.547], [7.697, 0.242, 5.775], [2.682, 0.711, 11.817], [8.454, 5.959, 6.13], [7.21, 1.933, 10.562], [3.861, 4.623, 12.299], [8.767, 5.356, 19.267], [3.634, 6.554, 8.112], [2.22, 6.694, 5.948], [9.239, 0.535, 11.545], [1.938, 1.7, 6.863], [7.77, 4.581, 5.54], [6.352, 8.117, 6.034], [4.83, 7.526, 5.89], [5.91, 6.103, 9.072], [6.168, 0.676, 10.535], [9.322, 3.415, 11.258], [3.028, 2.708, 6.161], [8.872, 8.62, 8.842], [7.463, 6.136, 9.005], [8.655, 2.882, 7.058], [9.409, 1.757, 9.323], [4.776, 3.285, 12.353], [6.234, 7.167, 15.048], [5.758, 0.456, 12.062], [8.791, 1.913, 10.807], [7.491, 9.409, 8.418], [9.236, 10.458, 5.331], [0.541, 7.594, 7.849], [10.486, 9.986, 11.532], [6.641, 9.567, 5.302], [3.904, 3.24, 8.51], [10.012, 4.357, 8.88], [6.84, 9.857, 9.814], [6.643, 8.289, 7.617], [4.328, 6.349, 9.62], [9.596, 4.779, 10.423], [1.94, 7.5, 11.626], [7.672, 0.173, 7.409], [0.252, 6.503, 13.593], [0.144, 10.117, 7.616], [0.609, 8.67, 5.447], [5.844, 3.1, 6.746], [0.024, 8.908, 8.697], [0.727, 7.261, 6.248], [7.322, 1.73, 5.223], [0.45, 7.136, 12.119], [3.467, 1.185, 13.127], [3.944, 5.196, 10.709], [1.306, 0.767, 5.691], [0.179, 10.134, 5.986], [3.362, 8.324, 11.703], [0.671, 2.4, 7.664], [10.495, 5.929, 11.078], [3.73, 6.478, 6.515], [7.495, 7.1, 5.488], [5.005, 1.071, 9.497], [7.357, 3.101, 6.129], [7.827, 9.053, 19.993], [2.427, 8.878, 19.902], [7.47, 7.119, 23.349], [1.395, 3.625, 19.655], [8.56, 6.813, 18.6], [8.618, 1.869, 23.777], [2.388, 1.873, 19.98], [8.944, 3.62, 21.964], [7.686, 1.88, 19.927], [4.707, 5.269, 16.341], [3.368, 5.365, 23.775], [0.97, 3.616, 21.771], [0.931, 8.868, 23.73], [1.291, 0.092, 19.651], [9.122, 1.894, 18.423], [8.619, 8.867, 23.777], [6.485, 3.547, 19.644], [6.219, 3.621, 21.765], [3.964, 8.885, 18.318], [3.918, 1.795, 18.538], [1.294, 7.221, 19.538], [7.47, 3.619, 23.351], [3.374, 8.872, 23.774], [6.178, 8.87, 23.718], [4.81, 8.871, 22.244], [1.403, 9.033, 15.081], [10.062, 8.87, 22.255], [3.373, 1.87, 23.773], [8.104, 2.254, 16.237], [3.689, 3.619, 21.956], [5.32, 1.904, 15.194], [7.453, 5.414, 20.233], [5.308, 0.272, 17.946], [3.694, 7.12, 21.964], [8.381, 3.971, 18.506], [4.809, 1.871, 22.244], [7.473, 0.118, 23.35], [0.929, 1.871, 23.732], [10.061, 1.87, 22.256], [2.223, 3.618, 23.354], [6.579, 0.144, 19.628], [3.006, 3.541, 18.187], [8.942, 7.122, 21.959], [6.173, 5.37, 23.721], [2.223, 7.119, 23.355], [6.22, 7.118, 21.763], [0.972, 7.122, 21.77], [5.188, 6.977, 18.487], [3.693, 0.122, 21.957], [2.367, 5.428, 20.033], [6.954, 8.504, 17.744], [2.228, 0.119, 23.356], [10.35, 0.176, 18.225], [6.701, 7.362, 19.661], [4.121, 8.733, 16.288], [10.351, 2.002, 20.095], [5.112, 1.818, 20.16], [0.926, 5.374, 23.722], [6.722, 10.249, 15.521], [8.616, 5.372, 23.774], [4.807, 5.369, 22.246], [3.781, 5.486, 18.384], [6.177, 1.872, 23.718], [5.204, 9.014, 20.042], [10.216, 5.288, 20.017], [0.321, 7.533, 15.754], [2.804, 7.24, 18.157], [8.946, 0.119, 21.965], [0.972, 0.118, 21.775], [6.221, 0.118, 21.764], [9.114, 8.966, 18.294], [10.057, 5.372, 22.25], [5.58, 5.592, 14.957], [7.301, 2.303, 13.466], [1.828, 3.879, 15.458], [6.412, 1.296, 16.5], [0.79, 4.345, 16.738], [8.209, 3.203, 14.604], [3.8, 8.29, 13.242], [7.074, 8.575, 15.984], [1.15, 0.338, 12.232], [10.383, 8.811, 20.067], [0.295, 3.029, 17.782], [5.247, 1.783, 13.301], [6.998, 4.619, 14.862], [10.075, 8.533, 12.163], [4.941, 4.873, 19.939], [8.934, 8.438, 16.044], [3.032, 8.212, 14.963], [0.333, 7.861, 17.736], [5.758, 2.778, 17.877], [10.213, 5.351, 15.862], [1.349, 5.381, 17.888], [9.982, 3.628, 13.905], [7.901, 0.321, 17.987], [2.778, 0.14, 18.173], [0.921, 4.688, 14.02]]}, "structure_after_r2SCAN": {"cell_angstrom": [10.5, 10.5, 29.0], "elements": "O O O O Si O Si O O O O O Si O O Si Si Si O Si Si O O O Si O Si O O Si O O O Si O O O O O Si Si O O Si O O O O O Si Si O O O O O O Si Si O Si O O O Si Si O O Si O O Si O O Hf Hf O O O O O O O O O Hf Hf O Hf O Hf Hf Hf Hf O O Hf O Hf O O O O O O O O Hf Hf O Hf Hf Hf O O O Hf O O O O O O Hf O Hf O O O O O O Hf Hf O O O Hf O O O O Hf Hf V O O Ti V Ti O Ti O O O Ti O O O O Ti O O O O O O O Ti", "tags": "1011000011011110101110010000111011011111000100010111010000001110010100101121121211222112121112222122121112122222112222212112111112122121111222121111111111111111111111111", "positions_angstrom": [[4.439, 7.778, 10.289], [8.443, 6.073, 7.764], [2.867, 6.482, 14.978], [2.698, 4.495, 12.438], [9.724, 2.888, 8.245], [2.887, 0.908, 7.95], [4.263, 3.494, 6.917], [10.034, 6.24, 5.754], [0.64, 9.42, 10.048], [3.283, 9.88, 11.099], [4.219, 4.968, 6.25], [5.137, 5.519, 13.125], [3.598, 1.753, 9.161], [8.224, 5.756, 10.333], [2.738, 1.823, 10.537], [7.697, 0.242, 5.775], [2.698, 0.728, 11.771], [8.454, 5.959, 6.13], [7.183, 1.908, 10.395], [4.276, 4.584, 12.079], [9.569, 5.164, 18.78], [3.634, 6.554, 8.112], [2.22, 6.694, 5.948], [9.258, 0.406, 11.397], [1.938, 1.7, 6.863], [7.77, 4.581, 5.54], [6.352, 8.117, 6.034], [4.83, 7.526, 5.89], [6.002, 6.142, 8.926], [6.188, 0.653, 10.43], [9.257, 3.557, 11.265], [3.028, 2.708, 6.161], [8.872, 8.614, 8.838], [7.542, 6.24, 9.026], [8.655, 2.882, 7.058], [9.414, 1.89, 9.449], [5.085, 3.182, 12.152], [7.059, 6.963, 14.606], [5.818, 0.339, 11.959], [8.71, 1.957, 10.993], [7.491, 9.409, 8.418], [9.236, 10.458, 5.331], [0.541, 7.594, 7.849], [10.537, 9.955, 11.499], [6.641, 9.567, 5.302], [3.904, 3.24, 8.51], [10.012, 4.357, 8.88], [6.81, 9.787, 9.793], [6.643, 8.289, 7.617], [4.471, 6.394, 9.505], [9.632, 4.841, 10.394], [2.153, 7.489, 11.542], [7.672, 0.173, 7.409], [0.595, 6.38, 13.472], [0.144, 10.117, 7.616], [0.609, 8.67, 5.447], [5.844, 3.1, 6.746], [0.024, 8.908, 8.697], [0.727, 7.261, 6.248], [7.322, 1.73, 5.223], [0.664, 7.105, 12.025], [3.536, 1.197, 13.07], [4.264, 5.198, 10.552], [1.306, 0.767, 5.691], [0.179, 10.134, 5.986], [3.543, 8.354, 11.518], [0.671, 2.4, 7.664], [10.638, 5.948, 10.979], [3.73, 6.478, 6.515], [7.495, 7.1, 5.488], [4.983, 1.013, 9.433], [7.357, 3.101, 6.129], [8.647, 8.877, 19.528], [3.247, 8.695, 19.458], [8.3, 6.925, 22.892], [2.211, 3.446, 19.236], [9.33, 6.618, 18.114], [9.448, 1.675, 23.32], [3.228, 1.717, 19.506], [9.774, 3.426, 21.507], [8.522, 1.674, 19.498], [5.476, 5.114, 15.92], [4.197, 5.171, 23.318], [1.8, 3.422, 21.314], [1.761, 8.674, 23.273], [2.115, -0.096, 19.205], [9.954, 1.695, 18.018], [9.449, 8.673, 23.32], [7.314, 3.342, 19.201], [7.048, 3.427, 21.308], [4.766, 8.685, 17.918], [4.714, 1.626, 18.058], [2.109, 7.023, 19.111], [8.3, 3.425, 22.894], [4.203, 8.678, 23.317], [7.007, 8.676, 23.262], [5.639, 8.677, 21.787], [2.059, 8.872, 14.815], [10.891, 8.675, 21.798], [4.202, 1.675, 23.316], [8.761, 2.061, 15.644], [4.519, 3.425, 21.499], [5.895, 1.712, 14.863], [8.27, 5.21, 19.766], [6.104, 0.083, 17.511], [4.524, 6.926, 21.507], [9.228, 3.758, 18.032], [5.639, 1.677, 21.787], [8.303, -0.076, 22.894], [1.758, 1.676, 23.275], [10.891, 1.676, 21.799], [3.053, 3.424, 22.897], [7.386, -0.04, 19.182], [3.763, 3.357, 17.598], [9.772, 6.928, 21.502], [7.003, 5.176, 23.264], [3.053, 6.925, 22.898], [7.05, 6.924, 21.306], [1.802, 6.928, 21.313], [5.991, 6.773, 18.071], [4.523, -0.072, 21.5], [3.213, 5.218, 19.626], [7.703, 8.359, 17.315], [3.057, -0.076, 22.899], [11.145, -0.025, 17.798], [7.516, 7.171, 19.213], [4.925, 8.546, 15.881], [11.183, 1.808, 19.649], [5.933, 1.622, 19.692], [1.755, 5.179, 23.266], [7.45, 10.061, 15.07], [9.445, 5.178, 23.317], [5.636, 5.174, 21.789], [4.592, 5.291, 17.969], [7.007, 1.678, 23.261], [6.033, 8.821, 19.6], [11.005, 5.109, 19.561], [1.018, 7.314, 15.385], [3.614, 7.052, 17.718], [9.776, -0.075, 21.508], [1.801, -0.076, 21.318], [7.05, -0.076, 21.308], [9.919, 8.786, 17.862], [10.887, 5.178, 21.793], [6.273, 5.449, 14.503], [8.089, 1.976, 12.774], [2.635, 3.646, 14.944], [7.184, 1.081, 16.087], [1.79, 4.044, 16.38], [8.821, 2.951, 14.021], [4.282, 8.247, 12.923], [7.845, 8.401, 15.562], [1.18, 0.36, 12.197], [11.208, 8.627, 19.628], [1.164, 2.753, 17.338], [5.315, 1.641, 13.13], [7.559, 4.34, 14.207], [10.274, 8.479, 12.18], [5.756, 4.623, 19.463], [9.703, 8.32, 15.67], [3.688, 8.076, 14.667], [1.097, 7.613, 17.358], [6.585, 2.58, 17.43], [11.077, 4.983, 15.567], [2.139, 5.178, 17.551], [10.588, 3.376, 13.522], [8.674, 0.194, 17.486], [3.589, -0.043, 17.727], [1.429, 4.523, 13.76]]}, "run_times": ["melt and quench of 2 cells with the learned potential PET-MAD, 64 runs (169 atoms): 1,965 to 6,290 s each on 4 vCPUs (AMD EPYC, Intel Xeon).", "r²SCAN relaxation, 128 runs (169 atoms): 113 to 1,026 s each on 16 vCPUs (AMD EPYC, Intel Xeon).", "HSE06 single point, 4 runs (169 atoms): 698 to 1,092 s each on 16 vCPUs (AMD EPYC, Intel Xeon)."]}